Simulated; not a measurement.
{"formula": "NaSrTlSn", "space_group": "F-43m", "property": "orbital make-up of the electronic states", "method": {"name": "r²SCAN, with Löwdin's projections of the states", "program": "our DFT code", "known_error": "In our tests on 61 crystals, our DFT code and VASP agreed within 0.05 eV on a centre and 1 point on a share nine times in ten, but another choice of orbitals often changes a share by 10 to 60% of itself, and typically moves a centre by 0.1 eV, or by 0.3 for an early metal's d and 0.7 for a metal's p."}, "notes": ["Our DFT code projects the states on free atoms' orbitals, made orthogonal by Löwdin's method, and our own script averages over energy, so counts and shares are approximate.", "A shell's centre is the mean energy of the middle 80% of its filled states, over all its element's atoms, and its marks are the means around their 10% and 90% points. Its count includes its share of the bonds, so a formally empty shell has one too.", "Energies are from the valence-band top, and states are counted down to −17 eV. A shell may have gaps between its marks, so its centre is a mean and needn't be a level. Weight in a distant band can pull a mark far out, and the centre too.", "The shares of the highest filled and the lowest empty state are means over any states that are degenerate with them. Those within 0.3 eV can differ, since a flatter band nearby can outweigh that state.", "The rest of the states lies in shells that aren't named, such as most elements' outer s, or in no orbital, as between the atoms. Most metals' empty p shells aren't projected on, so their neighbours' counts and shares take in part of that weight.", "The empty d shell of Sr is projected on for the shares, and not for the counts.", "The d shell of Sr is wide enough to take in part of the neighbours' states, so its weight in the filled states can be too high.", "These states are calculated without spin–orbit coupling, which would split Sn 5p and Tl 6p, and could mix or swap the make-up of the band edges.", "The remaining notes are on the crystal's structure and ground state.", "With spin–orbit coupling a gap in r²SCAN is usually too narrow, so it needn't be nearer the real one than the gap without."], "caution": "The crystal's structure or ground state is in some doubt; see the notes after the results.", "values": {"filled_shells": {"Tl 6s": {"electrons_per_atom": 1.8, "centre_eV": -6.45, "lower_mark_eV": -7.4, "upper_mark_eV": -3.4}, "Tl 6p": {"electrons_per_atom": 2.0, "centre_eV": -1.49, "lower_mark_eV": -4.4, "upper_mark_eV": -0.6}, "Sn 5s": {"electrons_per_atom": 1.7, "centre_eV": -6.55, "lower_mark_eV": -7.5, "upper_mark_eV": -4.8}, "Sn 5p": {"electrons_per_atom": 3.4, "centre_eV": -1.13, "lower_mark_eV": -2.7, "upper_mark_eV": -0.3}}, "shares_within_0.3_eV_of_the_valence_band_top_percent": {"Sn 5p": 63, "Sr 4d": 13, "Tl 6p": 9, "Tl 6s": 8, "Sn 5s": 1, "the rest": 6}, "shares_within_0.3_eV_of_the_conduction_band_bottom_percent": {"Tl 6p": 55, "Sr 4d": 25, "Sn 5p": 10, "Sn 5s": 4, "Tl 6s": 1, "the rest": 5}, "shares_of_the_highest_filled_state_percent": {"Sn 5p": 69, "Tl 6s": 16, "Sr 4d": 9, "Tl 6p": 1, "the rest": 6}, "shares_of_the_lowest_empty_state_percent": {"Tl 6p": 62, "Sr 4d": 36, "the rest": 2}}, "structure": {"cell": {"a": 7.855}, "sites": [["Na", "4a", 0, 0, 0], ["Sr", "4b", 0.5, 0.5, 0.5], ["Tl", "4c", 0.25, 0.25, 0.25], ["Sn", "4d", 0.75, 0.75, 0.75]], "relaxed_in": "r²SCAN", "starting_structure": "a calculated one from the Alexandria database"}, "ground_state": {"method": "r²SCAN", "program": "our DFT code", "energy_above_hull_meV_per_atom": 52, "magnetic_order": "none"}, "notes_on_the_results": {"notes": ["The remaining notes are on the crystal's structure and ground state.", "In r²SCAN, a gap as narrow as this crystal's is often half the real one, or less."]}, "run_times": {"this_property": ["Our DFT code, r²SCAN single point with density of states, 2 runs (4 atoms, 7×7×7 k-mesh, 12×12×12 k-mesh for the density of states): 21 s each on 4 vCPUs (Intel Xeon).", "Of these, the runs added for the analysis of the shells (methods run: r²SCAN) used 84 vCPU-seconds.", "Of these, the runs added for the analysis of the band edges (methods run: r²SCAN) used 84 vCPU-seconds.", "A calculation may also rest on runs that weren't added for it."]}}